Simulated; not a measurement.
{"formula": "K3Zn2SnF9", "space_group": "P-3m1", "property": "orbital make-up of the electronic states", "method": {"name": "r²SCAN, with Löwdin's projections of the states", "program": "our DFT code", "known_error": "In our tests on 61 crystals, our DFT code and VASP agreed within 0.05 eV on a centre and 1 point on a share nine times in ten, but another choice of orbitals often changes a share by 10 to 60% of itself, and typically moves a centre by 0.1 eV, or by 0.3 for an early metal's d and 0.7 for a metal's p."}, "notes": ["Our DFT code projects the states on free atoms' orbitals, made orthogonal by Löwdin's method, and our own script averages over energy, so counts and shares are approximate.", "A shell's centre is the mean energy of the middle 80% of its filled states, over all its element's atoms, and its marks are the means around their 10% and 90% points. Its count includes its share of the bonds, so a formally empty shell has one too.", "What a shell has below the lowest energy that is counted, as in the 2s bands of N, O and F, is left out, so its count can be short.", "In our tests against measurement (in arXiv:1505.05245 and arXiv:2007.11150), r²SCAN put the d states of Zn and Cd 1.6 to 3.2 eV too high.", "Energies are from the valence-band top, and states are counted down to −12 eV, or −17 for K 3p, Zn 3d and Sn 5s. A shell may have gaps between its marks, so its centre is a mean and needn't be a level. Weight in a distant band can pull a mark far out, and the centre too.", "The shares of the highest filled and the lowest empty state are means over any states that are degenerate with them. Those within 0.3 eV can differ, since a flatter band nearby can outweigh that state.", "The rest of the states lies in shells that aren't named, such as most elements' outer s, or in no orbital, as between the atoms. At the lowest empty state it is so large that the named shells are a poor description. Most metals' empty p shells aren't projected on, so their neighbours' counts and shares take in part of that weight.", "These states are calculated without spin–orbit coupling, which would split Sn 5p.", "The remaining notes are on the crystal's structure and ground state.", "The gap of a halide in r²SCAN is typically 25 to 35% too narrow, by our tests."], "values": {"filled_shells": {"K 3p": {"electrons_per_atom": 6.0, "centre_eV": -12.88, "lower_mark_eV": -13.1, "upper_mark_eV": -12.6}, "Zn 3d": {"electrons_per_atom": 10.0, "centre_eV": -4.92, "lower_mark_eV": -6.4, "upper_mark_eV": -3.0}, "Sn 5s": {"electrons_per_atom": 1.8, "centre_eV": -3.54, "lower_mark_eV": -7.9, "upper_mark_eV": -0.2}, "Sn 5p": {"electrons_per_atom": 0.7, "centre_eV": -5.2, "lower_mark_eV": -6.7, "upper_mark_eV": -3.2}, "F 2p": {"electrons_per_atom": 5.7, "centre_eV": -4.35, "lower_mark_eV": -6.4, "upper_mark_eV": -3.2}}, "shares_within_0.3_eV_of_the_valence_band_top_percent": {"F 2p": 45, "Sn 5s": 45, "Zn 3d": 5, "the rest": 5}, "shares_within_0.3_eV_of_the_conduction_band_bottom_percent": {"Sn 5p": 53, "F 2p": 10, "Sn 5s": 1, "the rest": 36}, "shares_of_the_highest_filled_state_percent": {"F 2p": 47, "Sn 5s": 44, "Zn 3d": 7, "the rest": 2}, "shares_of_the_lowest_empty_state_percent": {"Sn 5p": 18, "F 2p": 3, "the rest": 79}}, "structure": {"cell": {"a": 5.868, "c": 7.725}, "sites": [["K", "1a", 0, 0, 0], ["K", "2d", "1/3", "2/3", 0.2856], ["Zn", "2d", "1/3", "2/3", 0.8482], ["Sn", "1b", 0, 0, 0.5], ["F", "3e", 0.5, 0, 0], ["F", "6i", 0.1716, 0.8284, 0.7005]], "relaxed_in": "r²SCAN", "starting_structure": "a calculated one from the Alexandria database"}, "ground_state": {"method": "r²SCAN", "program": "our DFT code", "energy_above_hull_meV_per_atom": 78, "magnetic_order": "none"}, "notes_on_the_results": {"notes": ["The highest energy at which K 3p holds most of the states is −12.55 eV, and the next band begins 4.35 eV above that."]}, "run_times": {"this_property": ["Our DFT code, r²SCAN single point with density of states (15 atoms, 100 k-points, 847-point k-mesh for the density of states): 21 s on 16 vCPUs (Intel Xeon)."]}}